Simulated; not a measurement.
{"formula": "C6H12N2O8S2", "space_group": "P-1", "property": "orbital make-up of the electronic states", "method": {"name": "r²SCAN+rVV10, with Löwdin's projections of the states", "program": "our DFT code", "known_error": "In our tests on 61 crystals, our DFT code and VASP agreed within 0.05 eV on a centre and 1 point on a share nine times in ten, but another choice of orbitals often changes a share by 10 to 60% of itself, and typically moves a centre by 0.1 eV, or by 0.3 for an early metal's d and 0.7 for a metal's p."}, "notes": ["Our DFT code projects the states on free atoms' orbitals, made orthogonal by Löwdin's method, and our own script averages over energy, so counts and shares are approximate.", "A shell's centre is the mean energy of the middle 80% of its filled states, over all its element's atoms, and its marks are the means around their 10% and 90% points. Its count includes its share of the bonds, so a formally empty shell has one too.", "What a shell has below the lowest energy that is counted, as in the 2s bands of N, O and F, is left out, so its count can be short.", "Energies are from the valence-band top, and states are counted down to −12 eV. A shell may have gaps between its marks, so its centre is a mean and needn't be a level. Weight in a distant band can pull a mark far out, and the centre too.", "The shares of the highest filled and the lowest empty state are means over any states that are degenerate with them. Those within 0.3 eV can differ, since a flatter band nearby can outweigh that state.", "The rest of the states lies in shells that aren't named, such as most elements' outer s, or in no orbital, as between the atoms.", "The remaining notes are on the crystal's structure and ground state.", "In a crystal of molecules, the gap in r²SCAN+rVV10 was typically 35 to 45% narrower than by G₀W₀ in our tests."], "values": {"filled_shells": {"C 2p": {"electrons_per_atom": 2.8, "centre_eV": -4.1, "lower_mark_eV": -9.0, "upper_mark_eV": -0.3}, "H 1s": {"electrons_per_atom": 0.5, "centre_eV": -6.65, "lower_mark_eV": -9.9, "upper_mark_eV": -2.9}, "O 2p": {"electrons_per_atom": 4.9, "centre_eV": -3.24, "lower_mark_eV": -7.6, "upper_mark_eV": -0.8}, "N 2p": {"electrons_per_atom": 3.9, "centre_eV": -7.32, "lower_mark_eV": -9.2, "upper_mark_eV": -4.2}, "S 3p": {"electrons_per_atom": 1.3, "centre_eV": -6.46, "lower_mark_eV": -9.3, "upper_mark_eV": -3.8}}, "shares_within_0.3_eV_of_the_valence_band_top_percent": {"C 2p": 91, "O 2p": 5, "H 1s": 2, "N 2p": 1}, "shares_within_0.3_eV_of_the_conduction_band_bottom_percent": {"C 2p": 90, "H 1s": 3, "the rest": 7}, "shares_of_the_highest_filled_state_percent": {"C 2p": 92, "O 2p": 6, "H 1s": 1, "N 2p": 1}, "shares_of_the_lowest_empty_state_percent": {"C 2p": 89, "H 1s": 4, "the rest": 7}}, "structure": {"cell": {"a": 7.103, "b": 8.805, "c": 10.236, "alpha": 64.92, "beta": 86.34, "gamma": 76.13}, "sites": [["C", "2i", 0.2185, 0.153, 0.3046], ["C", "2i", 0.2174, 0.0087, 0.2825], ["C", "2i", 0.2458, 0.1437, 0.4407], ["C", "2i", 0.2436, 0.8519, 0.4026], ["C", "2i", 0.2719, 0.9846, 0.5586], ["C", "2i", 0.2706, 0.8372, 0.5406], ["H", "2i", 0.1026, 0.3249, 0.1018], ["H", "2i", 0.0932, 0.7163, 0.3461], ["H", "2i", 0.1314, 0.4179, 0.2086], ["H", "2i", 0.1957, 0.0178, 0.1754], ["H", "2i", 0.1962, 1.0152, 0.906], ["H", "2i", 0.248, 0.2581, 0.4552], ["H", "2i", 0.2712, 0.5879, 0.474], ["H", "2i", 0.2958, 0.9747, 0.6653], ["H", "2i", 0.2907, 0.7133, 0.6331], ["H", "2i", 0.3273, 0.3337, 0.1361], ["H", "2i", 0.322, 0.6856, 0.3018], ["H", "2i", 0.4074, 0.3596, 0.8623], ["O", "2i", 0.0247, 0.4977, 0.6747], ["O", "2i", 0.1082, 0.6861, 0.9853], ["O", "2i", 0.1429, 0.1911, 0.7572], ["O", "2i", 0.2282, 0.916, 0.0033], ["O", "2i", 0.2704, 0.3395, 0.8717], ["O", "2i", 0.3543, 0.3842, 0.6263], ["O", "2i", 0.3826, 0.623, 0.143], ["O", "2i", 0.416, 0.7442, 0.8825], ["N", "2i", 0.1936, 0.3187, 0.1794], ["N", "2i", 0.2327, 0.7012, 0.3809], ["S", "2i", 0.1957, 0.3547, 0.7254], ["S", "2i", 0.2848, 0.7342, 0.999]], "relaxed_in": "r²SCAN+rVV10", "starting_structure": "a measured one from the Crystallography Open Database"}, "ground_state": {"method": "r²SCAN+rVV10", "program": "our DFT code", "energy_above_hull_meV_per_atom": 134, "magnetic_order": "none"}, "run_times": {"this_property": ["Our DFT code, r²SCAN+rVV10 single point with density of states (60 atoms, 48 k-points, 336-point k-mesh for the density of states): 2.1 min on 16 vCPUs (AMD EPYC)."]}}